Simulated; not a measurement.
{"formula": "Ac2CoSi3", "space_group": "Fmmm", "property": "relaxed structure and formation energy", "method": {"name": "r²SCAN", "program": "dft", "known_error": "On magnetic metals in our tests, it missed measured formation enthalpies by 0.08 eV per atom and volumes by 2% on average."}, "notes": ["A learned potential took the relaxation's first steps, and DFT finished it. No distortion of lower symmetry was looked for, except any that an order of spins or orbitals brings, so the crystal may be unstable against one.", "The values with spin–orbit coupling rest on a further run, with no atom moved and the spins started along c. All the others leave it out.", "The hull is built from a list of measured and predicted phases of these elements, in the same method. Most of those were relaxed by a learned potential and then loosely by DFT, which in a few left the potential's cell as it was.", "In our tests the cohesive energies of 22 transition metals missed by 0.4 eV per atom on average, and a compound carries its elements' errors in proportion.", "The states at the Fermi level are averaged over about 0.1 eV.", "A label such as Ac1 counts that element's sites, in the structure's order.", "The formation energy is relative to fcc Ac, ferromagnetic fcc Co (lower in r²SCAN than its usual form) and diamond Si.", "r²SCAN puts the magnetic metals Cr, Fe and Co too low in energy beside many of their compounds, so one that has been made can seem unstable, most of all where that element is among its competing phases. In our tests, the formation energies of CoSb, Co₂P, Zr₂Co, HfCo₂, FeGe, FeSi and Cr₃Si lay about 0.1 to 0.2 eV per atom above measured ones, but those of Pt's alloys with Cr or Fe (CrPt₃, FePt, FePt₃ and Fe₃Pt) lay about as far below.", "Actinium has no stable isotope, so this crystal is radioactive."], "caution": "Some of these results are doubtful; see the notes after them.", "values": {"formation_energy_eV_per_atom": -0.624, "energy_above_hull_meV_per_atom": 9, "cohesive_energy_eV_per_atom": 4.92, "band_gap_eV": 0.0, "states_at_fermi_level_per_eV_per_atom": 0.43, "unenhanced_sommerfeld_coefficient_mJ_per_K2_per_mol_of_atoms": 1.01, "density_g_per_cm3": 7.15, "volume_Å3_per_atom": 23.12, "magnetic_order": "antiferromagnetic", "kind_of_order_is_decided_in_this_method": true, "net_moment_μB_per_formula_unit": 0.0, "formation_energy_with_spin_orbit_eV_per_atom": -0.626, "band_gap_with_spin_orbit_eV": 0.0, "states_at_fermi_level_with_spin_orbit_per_eV_per_atom": 0.44, "dimensions_of_bonding": 3, "is_polar": false, "nearest_neighbours_Å": {"Co–Si": 2.31, "Ac–Co": 3.29, "Ac–Si": 3.31}, "neighbours": {"Ac1": "8 Si at 3.31 Å, 4 Co at 3.36 Å and 6 Ac (4 at 4.15 and 2 at 4.16 Å)", "Ac2": "2 Co at 3.29 Å, 10 Si (4 at 3.31, 4 at 3.39 and 2 at 3.40 Å) and 6 Ac (4 at 4.15 and 2 at 4.16 Å)", "Co": "3 Si (2 at 2.31 and 1 at 2.35 Å) and 6 Ac (2 at 3.29 and 4 at 3.36 Å)", "Si1": "1 Co at 2.35 Å, 2 Si at 2.48 Å and 6 Ac (4 at 3.31 and 2 at 3.40 Å)", "Si2": "1 Co at 2.31 Å, 2 Si at 2.46 and 2.48 Å and 6 Ac (4 at 3.31 and 2 at 3.39 Å)"}, "lowest_mixture_of_other_formulas": [{"formula": "AcCoSi2", "space_group": "R-3m", "share_of_atoms": 0.667, "formation_energy_eV_per_atom": -0.6, "structure_is_from": "Alexandria"}, {"formula": "AcSi", "space_group": "Cmcm", "share_of_atoms": 0.333, "formation_energy_eV_per_atom": -0.656, "structure_is_by_analogy": true}], "energy_above_that_mixture_meV_per_atom": -5}, "structure": {"cell": {"a": 8.328, "b": 9.271, "c": 14.371}, "sites": [["Ac", "8f", 0.25, 0.25, 0.25], ["Ac", "8h", 0, 0.2495, 0], ["Co", "8i", 0, 0, 0.1633], ["Si", "8i", 0, 0, 0.3268], ["Si", "16n", 0.2431, 0, 0.0857]], "relaxed_in": "r²SCAN", "before_relaxation": {"source": "a calculated one from the Open Quantum Materials Database", "space_group": "Fmmm", "cell": {"a": 8.302, "b": 9.138, "c": 14.316}, "sites": [["Ac", "8f", 0.25, 0.25, 0.25], ["Ac", "8h", 0, 0.2479, 0], ["Co", "8i", 0, 0, 0.1664], ["Si", "8i", 0, 0, 0.3281], ["Si", "16n", 0.2432, 0, 0.0859]]}}, "notes_on_the_results": {"notes": ["The crystal lies 9 meV per atom above another structure of this formula, one built by analogy in space group P6/mmm. That structure has a formation energy of −0.633 eV per atom and 22.9 Å³ per atom, and is listed with 12 atoms in its primitive cell. On its own mesh of k-points, that structure's gap is zero in r²SCAN.", "Only some starts reach its moments, and DFT often gives such a metal moments that the real one lacks, so this one's may not be real.", "In its magnetic order, a distortion strains the crystal by up to 0.2% and shifts atoms by up to 0.04 Å, which is averaged out in the structure that is given."]}, "run_times": {"relaxation_and_ground_state": ["The learned potential PET-OMat, first guess at the structure, which DFT may not use (12 atoms): 10 s on 4 vCPUs (Intel Xeon).", "r²SCAN single point, 5 runs (12 atoms): from 37 s (189 k-points, light settings) to 91 s (45 k-points, spin-polarised) on 4 vCPUs (Intel Xeon), summing to 4.5 min.", "r²SCAN single point, 19 runs: from 21 s (12 atoms, 360 k-points) to 17 min (24 atoms, 180 k-points, spin-polarised) on 16 vCPUs, summing to 42 min.", "r²SCAN relaxation, 7 runs (spin-polarised): from 2.2 min (12 atoms, 144 k-points, 7 steps) to 32 min (24 atoms, 72 k-points, 6 steps) on 16 vCPUs (Intel Xeon), summing to 68 min.", "r²SCAN relaxation, with its SCF unconverged (24 atoms, 72 k-points, spin-polarised): 5.4 min on 16 vCPUs (Intel Xeon).", "r²SCAN single point with band energies (24 atoms, 180 k-points, bands at 269 k-points, spin-polarised): 9.9 min on 16 vCPUs (Intel Xeon).", "r²SCAN single point with density of states (24 atoms, 40 k-points, 320-point k-mesh for the density of states, spin-polarised): 2.6 min on 16 vCPUs (Intel Xeon).", "r²SCAN+SOC single point with density of states (24 atoms, 40 k-points, 320-point k-mesh for the density of states): 53 min on 16 vCPUs (Intel Xeon).", "Together these used 49 vCPU-hours."]}}